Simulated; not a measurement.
{"formula": "B2CS", "space_group": "I-42d", "property": "point defect", "of": {"defect": "S on B's site"}, "method": {"name": "r²SCAN supercell at one k-point, searched from several starting structures in PBEsol, corrected for its size, and set against HSE06's band edges", "program": "VASP 6.6.1, with our DFT code for the band edges and the permittivity, and pydefect 0.10.1 for the correction"}, "notes": ["Charges from +3 to −1 were calculated, in a supercell of 96 atoms whose images lie 9.7 Å apart. There, at one mean-value k-point, away from Γ, VASP relaxed 20 defect structures with PBEsol, and then, with r²SCAN, the best at each charge that the defect held. A relaxation stops, often at its first step in the second functional, once it is predicted to gain under 4 meV more in the first or 8 meV in the second, and that gain is counted. One that runs out of steps may have up to 50 meV left. The size correction (after Kumagai and Oba) uses a static permittivity of 8.2 to 9.3 by axis.", "The remaining notes are on the crystal's structure and ground state.", "The gap in r²SCAN is typically 20 to 30% too narrow, by our tests."], "caution": "Some of these results are doubtful; see the notes after them.", "structure": {"cell": {"a": 4.149, "c": 8.201}, "sites": [["B", "8d", 0.1853, 0.25, 0.125], ["C", "4a", 0, 0, 0], ["S", "4b", 0, 0, 0.5]], "relaxed_in": "r²SCAN", "starting_structure": "a calculated one from the Alexandria database"}, "values": {"host_band_gap_eV": 2.22, "stable_charges": [2, 1, 0, -1], "transition_levels": [{"charges": "+2/+1", "above_valence_band_eV": 0.06, "below_conduction_band_eV": 2.16}, {"charges": "+1/0", "above_valence_band_eV": 0.96, "below_conduction_band_eV": 1.26}, {"charges": "0/-1", "above_valence_band_eV": 1.84, "below_conduction_band_eV": 0.38}], "formation_energy_with_fermi_level_at_valence_band_top_eV": {"+3": 5.96, "+2": 5.39, "+1": 5.44, "0": 6.41, "-1": 8.25}, "formation_energy_with_fermi_level_in_mid_gap_eV": 6.41, "growth_for_these_energies": {"favours_the_defect": "most", "chemical_potentials_from_elements_at_0_K_eV": {"S": -0.71, "B": -0.24}, "in_equilibrium_with": ["the phases into which the crystal would decompose, in its place", "solid BS from our own calculations", "solid B₆S from our own calculations"]}, "unpaired_electrons": {"+2": 1, "+1": 0, "0": 1, "-1": 0}, "capture_of_a_carrier": {"charge_before": 1, "captures": "electron", "zero_phonon_line_eV": 1.26, "relaxation_energy_eV": 0.51, "mean_phonon_energy_meV": 61, "huang_rhys_factor": null, "classical_barrier_to_nonradiative_capture_eV": 0.28, "emission_peak_if_radiative_eV": 0.75, "emission_width_at_300_K_eV": 0.45}}, "ground_state": {"method": "r²SCAN", "program": "our DFT code", "energy_above_hull_meV_per_atom": 75, "magnetic_order": "none"}, "notes_on_the_results": {"notes": ["Aligned by the mean electrostatic potential, HSE06's valence-band top lies 0.47 eV below r²SCAN's, and its conduction-band bottom 0.12 eV above r²SCAN's, whose gap is 1.63 eV with the supercell's settings. Unless it is said below, a deep level stays put while those edges move, so its depth changes by that edge's shift.", "At a charge of +2, with one unpaired electron and 73% of the atoms' spin on two S, it has 2 C at 1.77 Å and 2 S at 2.05 to 2.35 Å, where B had 2 C at 1.65 Å and 2 S at 1.96 Å. At a charge of +1, it has 2 C at 1.78 Å and 1 S at 2.02 Å, where B had 2 C at 1.65 Å and 2 S at 1.96 Å (of which 1 S is now 2.58 Å away), and lies 0.5 Å off the site. At a charge of 0, with one unpaired electron and 65% of the atoms' spin on two S, it has 2 C at 1.77 Å and 1 S at 2.26 Å, where B had 2 C at 1.65 Å and 2 S at 1.96 Å (of which 1 S is now 2.58 Å away), and lies 0.5 Å off the site. At a charge of −1, it has 2 C at 1.78 Å, 1 B at 2.16 Å and 1 S at 2.40 Å, where B had 2 C at 1.65 Å and 2 S at 1.96 Å (of which 1 S is now 2.60 Å away), and lies 0.5 Å off the site.", "These energies put the crystal 75 meV per atom above its competing phases of other formulas, so it is taken as level with them, which narrows the chemical potentials' range or fixes them.", "At a charge of +1 the defect can capture an electron from the conduction-band bottom, which frees 1.26 eV. The atoms then move, by 4.9 amu^½ Å in mass-weighted distance, and give 0.51 eV to phonons, so the emission peaks at 0.75 eV. Of that relaxation, 0.04 eV is the correction for the cell's size, mostly for the ions' polarisation beyond it. The motion and its forces are only those within the cell. By the forces that set off that motion, the phonons' mean energy is 61 meV, and so the Huang–Rhys factor is 8.3. That makes the band 0.41 eV wide at half its height in the cold, and 0.45 eV at 300 K. The two states' parabolas cross 0.28 eV up, which is the classical barrier to capture without light. Any error in HSE06's gap passes into these energies. Stiff modes rule the phonons' mean energy, and far softer ones the atoms' motion, so that Huang–Rhys factor can't be trusted. In our tests in GaN, this method's emission peaks were 0.15 to 0.9 eV too low.", "That near the valence-band top, and at so high a charge, (+2/+1) may not lie in the gap at all, given the error of the correction for the cell's size.", "No growth is in equilibrium with so unstable a crystal. Its own atoms' chemical potentials are on average 0.07 eV higher than those that are used, and one element's may be many times that, which would shift the formation energies, but not the levels.", "At a charge of +3, where it isn't stable, the last carriers may be the band's own, which only so small a cell holds near the defect. The size correction reaches 2.5 eV, so the energy at a charge of +3 is less sure. The level (+2/+1) lies inside r²SCAN's own valence band, and would leave the gap if it moved with that edge to HSE06's. Only the nearest neighbours are listed, so longer bonds may be left out."], "on_the_method": {"known_error": "This sort of defect wasn't checked systematically, but donors' levels deeper than 0.1 eV were 0.4 eV from measured ones on average, and anion vacancies' 0.6 eV; formation energies were 0.5 eV off for Schottky and Frenkel pairs, nearly all in halides, and a like calculation of neutral oxygen vacancies was 0.8 eV off."}}, "run_times": {"this_property": ["Our DFT code, r²SCAN single point (8 atoms, 128 k-points): 4 s on 4 vCPUs (Intel Xeon).", "Our DFT code, HSE06 single point with band energies (8 atoms, 147 k-points, bands at 1 k-point): 2.6 min on 16 vCPUs (Intel Xeon).", "Our DFT code, r²SCAN single point with band energies (8 atoms, 245 k-points, bands at 4 k-points): 5 s on 4 vCPUs (Intel Xeon).", "Our DFT code, r²SCAN DFPT Γ-point phonons, permittivity and Born charges with their ground state (8 atoms, 200 k-points, 11×11×11 k-mesh for the density and further k-points of its own for the field's response): 18 s on 16 vCPUs (AMD EPYC).", "pydefect, finite-size charge corrections, 23 runs: 2 to 3 s each on 4 vCPUs (AMD EPYC), summing to 50 s.", "Its runs, timed or not, include those on the perfect crystal, and any on an element, but not those behind its hull of competing phases."]}}